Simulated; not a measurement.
{"formula": "NiCu2", "space_group": "Cmcm", "property": "optical response and colour of a metal", "method": {"name": "r²SCAN", "program": "dft", "known_error": "In our tests on 21 metals, its reflectance near 633 nm missed the measured one by 4 percentage points in the median, but by 19 to 28 in copper, TiN and AuAl₂, and in an earlier test by 38 in VN."}, "notes": ["The spectrum is that of independent particles, without local fields or spin–orbit coupling. The free electrons' damping isn't calculated, but taken as 0.1 eV. The transitions between bands are smeared by 0.1 eV, and their lifetimes, which would smooth peaks and dips, are left out.", "A reflectance is a flat surface's at normal incidence, and the colour is that of its mirror reflection in daylight. They and ε are means over polarisations. The film is free-standing and has that mean ε, and the sunlight is AM1.5G. The sphere is far smaller than the wavelength, and a value for a range is a mean over photon energy.", "r²SCAN puts the filled d bands of Cu too high, so any transitions from them begin too low, in a true metal by some tenths of an eV.", "The lowest plasmon is taken as the first energy at which ε₁ rises through zero with an ε₂ under 2, or under 5 if that zero is sharp."], "caution": "The crystal's structure or ground state is in some doubt; see the notes after the results.", "values": {"unscreened_plasma_energy_of_free_electrons_eV": 5.11, "least_unscreened_plasma_energy_over_polarisations_eV": 3.91, "polarisation_of_plasmon_and_onset": "along a", "lowest_plasmon_eV": null, "interband_onset_eV": null, "reflectance_percent": {"450 nm": 59, "550 nm": 63, "633 nm": 63, "650 nm": 64}, "permittivity_at_633_nm": {"ε1": -8.8, "ε2": 20}, "interband_ε2": {"0.5 eV": 63, "0.75 eV": 49, "1 eV": 43, "1.25 eV": 36, "1.5 eV": 27, "2 eV": 20, "3 eV": 11, "5 eV": 4.5}, "plasmonic_quality_−ε1/ε2_at_633_nm": 0.44, "colour_CIELAB": {"L*": 83, "a*": 0, "b*": 3, "C*": 3}, "sunlight_absorbed_by_an_opaque_piece_percent": 33, "daylight_through_a_10_nm_film_percent": 23, "width_of_hyperbolic_range_eV": 0.0, "absorption_of_a_small_sphere_in_water_um2_per_um3": {"400 to 700 nm": 17, "700 to 1350 nm": 4.2}, "mean_interband_ε2_from_800_to_2500_nm": 42}, "structure": {"cell": {"a": 7.477, "b": 4.327, "c": 4.102}, "sites": [["Ni", "4c", 0, 0.1606, 0.25], ["Cu", "8g", 0.1652, 0.6661, 0.25]], "relaxed_in": "r²SCAN", "starting_structure": "a calculated one from the Alexandria database"}, "ground_state": {"method": "r²SCAN", "program": "dft", "energy_above_hull_meV_per_atom": 47, "magnetic_order": "none"}, "notes_on_the_results": {"notes": ["The free electrons' plasma energy is 5.11 eV (5.6 along a, 5.6 along b and 3.9 along c). The plasmon is given for light polarised along a, where the crystal conducts best. That polarisation's ε₁ first rises through zero at 4.81 eV, but with an ε₂ of 4.6 that is too damped to count as a plasmon. With such a loss a zero counts only if its width is under a fifth of its energy, and this one's width is 1.47 eV. That polarisation has no plasmon up to 24 eV.", "Up to 8 eV, the mean ε₂ of the transitions between bands has a local peak of 11 at 5.3 eV. For light polarised along a, the ε₂ of the transitions between bands is already over 1 at 0.3 eV, the lowest energy that is looked at, so no onset is given.", "At 633 nm, depending on the polarisation, it reflects 64% along a, 62% along b and 65% along c, a contrast of 3 points.", "Between 0.5 and 5 eV, a small sphere of it in water absorbs with its most prominent peak at 4.48 eV, where its cross-section for each volume is 84 μm² per μm³ and ε is −1.5 + 4.6i for the polarisation that absorbs most. The sphere's plasmon needs ε₁ near −3.5 and a small ε₂.", "From 7.75 eV to 8 eV, the highest that is looked at, ε₁ is negative for one polarisation and positive for another, and that is the widest of several such stretches. But to count as hyperbolic it has to be larger in size than ε₂ in both, and no such range is 0.05 eV wide. Within that stretch it comes nearest at 7.88 eV, where ε is −0.29 + 2.7i along a, 0.07 + 2.8i along b and −0.15 + 3.1i along c.", "The remaining notes are on the crystal's structure and ground state.", "Another structure of this formula, one from Alexandria in space group P-3m1, lies 26 meV per atom below the crystal."]}, "run_times": {"this_property": ["r²SCAN single point with independent-particle optics (6 atoms, 900 k-points, 225-point k-mesh for the optics, 91 bands, k·p interpolation between the k-points): 1.8 min on 4 vCPUs (Intel Xeon)."]}}